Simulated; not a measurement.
{"formula": "Y6AlSb2", "space_group": "P-62m", "property": "Bader charges", "method": {"name": "r²SCAN+rVV10, with Bader's analysis of the density", "program": "our DFT code", "known_error": "In our tests on over 100 crystals, our DFT code's and VASP's mean charges of an element differed by 0.01 e in the median, and by about 0.3 e at most, in perchlorates, where our DFT code's match a calculation with all the electrons."}, "notes": ["Sites are numbered by element in the order of the structure's list, and are given only where an element's atoms differ by 0.05 e or more.", "A Bader charge is not an oxidation state: in a salt it's usually smaller, and in an alloy it also counts how the atoms share the space.", "Our own script averages the atoms' charges, and gives any maximum of the density on a bond between two like atoms of a non-metal or metalloid to those atoms.", "Electrons between the atoms, as in an electride, count as an atom's unless the density has a maximum there.", "The values leave out spin–orbit coupling.", "The remaining notes are on the crystal's structure and ground state.", "r²SCAN+rVV10 can give a metal moments that are too large, or that the real one lacks, and can choose the wrong order."], "structure": {"cell": {"a": 8.134, "c": 4.424}, "sites": [["Y", "3f", 0.4086, 0, 0], ["Y", "3g", 0.7547, 0, 0.5], ["Al", "1a", 0, 0, 0], ["Sb", "2d", "1/3", "2/3", 0.5]], "relaxed_in": "r²SCAN+rVV10", "starting_structure": "a calculated one from the Alexandria database"}, "values": {"mean_charges_e": {"Y": 1.2, "Al": -2.72, "Sb": -2.24}, "charges_of_unlike_sites_e": {"Y1": 1.24, "Y2": 1.16}, "mean_basin_volumes_Å3": {"Y": 21.0, "Al": 39.9, "Sb": 43.8}}, "ground_state": {"method": "r²SCAN+rVV10", "program": "our DFT code", "energy_above_hull_meV_per_atom": 0, "magnetic_order": "ferromagnetic"}, "run_times": {"this_property": ["Our DFT code, r²SCAN+rVV10 single point with Bader charges (9 atoms, 396 k-points, spin-polarised): 44 s on 16 vCPUs (AMD EPYC)."]}}